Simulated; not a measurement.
{"series": "A molecule parts over two of the surface's atoms (the proton's relay: H₂O; the surface: aminated monoclinic HfO₂(001), with 3.8 bridging NH₂ and 3.8 bridging OH per nm²; the atoms to which its halves are drawn: Hf and NH₂)", "what_changes": "the etchant", "about": "These values are gathered from the members' own records, and the series may have further members that aren't given here. A pair of members is compared in the methods that have both. The methods disagree on it if two put it in opposite orders, each by more than any stated margin, and it's otherwise too close to tell if one is within that margin. Signs are counted likewise. A percentage is null where the mean size is within the margin. Agreement between methods doesn't show that they're right.", "quantities": [{"quantity": "the barrier from the lowest earlier minimum on the surface to the saddle, in eV", "methods_and_checks": ["Plane-wave PAW DFT on slabs in the DFT code, with no zero-point terms. A learned potential proposed the structures, r²SCAN+rVV10 converged them, and any other method is a single point on those. This sort of step hasn't been checked against measurements. Where 17 saddles from the same search were set against experiments, mostly for small molecules on silicon and metals, r²SCAN+rVV10's energy from the gas was off by 0.38 eV on average (70% of their mean size), and too low in 16. RPBE has no dispersion term, so can put a state that dispersion binds, as it does a large adsorbed molecule, far too high. The methods' agreement is therefore also counted without it."], "members": [{"member": "HCl", "note": "Its own record lists a doubt. It counts from the gas bound at another site.", "r²SCAN+rVV10": 0.43, "HSE06-D3(BJ)": 0.44, "rev-vdW-DF2": 0.41, "RPBE": 0.4, "ωB97M-V": 0.56}, {"member": "HF", "note": "It counts from an adsorbed form off the path, and 0.15 eV of it in r²SCAN+rVV10 is only the rise from there to the path's start.", "r²SCAN+rVV10": 0.17, "HSE06-D3(BJ)": 0.26, "rev-vdW-DF2": 0.16, "RPBE": 0.13, "ωB97M-V": 0.34}], "agreement": {"margin": 0.03, "all methods but RPBE": {"on_each_member's_sign": {"agree": 2, "disagree": 0}, "on_each_pair's_order": {"agree": 1, "disagree": 0}}, "all methods": {"on_each_member's_sign": {"agree": 2, "disagree": 0}, "on_each_pair's_order": {"agree": 1, "disagree": 0}}, "HSE06-D3(BJ) against r²SCAN+rVV10": {"on_each_member's_sign": {"agree": 2, "disagree": 0}, "on_each_pair's_order": {"agree": 1, "disagree": 0}, "mean_difference": 0.05, "mean_absolute_difference_as_percent_of_the_mean_size": 16.7, "mean_absolute_difference_in_changes_between_members_as_percent_of_their_mean_size": 30.8}, "rev-vdW-DF2 against r²SCAN+rVV10": {"on_each_member's_sign": {"agree": 2, "disagree": 0}, "on_each_pair's_order": {"agree": 1, "disagree": 0}, "mean_difference": -0.015, "mean_absolute_difference_as_percent_of_the_mean_size": 5.0, "mean_absolute_difference_in_changes_between_members_as_percent_of_their_mean_size": 3.8}, "ωB97M-V against r²SCAN+rVV10": {"on_each_member's_sign": {"agree": 2, "disagree": 0}, "on_each_pair's_order": {"agree": 1, "disagree": 0}, "mean_difference": 0.15, "mean_absolute_difference_as_percent_of_the_mean_size": 50.0, "mean_absolute_difference_in_changes_between_members_as_percent_of_their_mean_size": 15.4}, "RPBE against r²SCAN+rVV10": {"on_each_member's_sign": {"agree": 2, "disagree": 0}, "on_each_pair's_order": {"agree": 1, "disagree": 0}, "mean_difference": -0.035, "mean_absolute_difference_as_percent_of_the_mean_size": 11.7, "mean_absolute_difference_in_changes_between_members_as_percent_of_their_mean_size": 3.8}}}, {"quantity": "the largest rise on the whole way from the reactants to the products, any desorption included, in eV", "methods_and_checks": ["Plane-wave PAW DFT on slabs in the DFT code, with no zero-point terms. A learned potential proposed the structures, r²SCAN+rVV10 converged them, and any other method is a single point on those. This sort of step hasn't been checked against measurements. Where 17 saddles from the same search were set against experiments, mostly for small molecules on silicon and metals, r²SCAN+rVV10's energy from the gas was off by 0.38 eV on average (70% of their mean size), and too low in 16. RPBE has no dispersion term, so can put a state that dispersion binds, as it does a large adsorbed molecule, far too high. The methods' agreement is therefore also counted without it."], "members": [{"member": "HCl", "note": "Its own record lists a doubt. It includes the relay's own desorption. In r²SCAN+rVV10 its surface after the step lies 0.38 eV above the lowest product found, so a better way to the gas may need up to that much less.", "r²SCAN+rVV10": 1.65, "HSE06-D3(BJ)": 1.55, "rev-vdW-DF2": 1.4, "RPBE": 0.4, "ωB97M-V": 1.64}, {"member": "HF", "note": "It includes the relay's own desorption. In r²SCAN+rVV10 its surface after the step lies 0.80 eV above the lowest product found, so a better way to the gas may need up to that much less.", "r²SCAN+rVV10": 1.87, "HSE06-D3(BJ)": 1.76, "rev-vdW-DF2": 1.62, "RPBE": 0.57, "ωB97M-V": 1.85}], "agreement": {"margin": 0.03, "all methods but RPBE": {"on_each_member's_sign": {"agree": 2, "disagree": 0}, "on_each_pair's_order": {"agree": 1, "disagree": 0}}, "all methods": {"on_each_member's_sign": {"agree": 2, "disagree": 0}, "on_each_pair's_order": {"agree": 1, "disagree": 0}}, "HSE06-D3(BJ) against r²SCAN+rVV10": {"on_each_member's_sign": {"agree": 2, "disagree": 0}, "on_each_pair's_order": {"agree": 1, "disagree": 0}, "mean_difference": -0.105, "mean_absolute_difference_as_percent_of_the_mean_size": 6.0, "mean_absolute_difference_in_changes_between_members_as_percent_of_their_mean_size": 4.5}, "rev-vdW-DF2 against r²SCAN+rVV10": {"on_each_member's_sign": {"agree": 2, "disagree": 0}, "on_each_pair's_order": {"agree": 1, "disagree": 0}, "mean_difference": -0.25, "mean_absolute_difference_as_percent_of_the_mean_size": 14.2, "mean_absolute_difference_in_changes_between_members_as_percent_of_their_mean_size": 0.0}, "ωB97M-V against r²SCAN+rVV10": {"on_each_member's_sign": {"agree": 2, "disagree": 0}, "on_each_pair's_order": {"agree": 1, "disagree": 0}, "mean_difference": -0.015, "mean_absolute_difference_as_percent_of_the_mean_size": 0.9, "mean_absolute_difference_in_changes_between_members_as_percent_of_their_mean_size": 4.5}, "RPBE against r²SCAN+rVV10": {"on_each_member's_sign": {"agree": 2, "disagree": 0}, "on_each_pair's_order": {"agree": 1, "disagree": 0}, "mean_difference": -1.28, "mean_absolute_difference_as_percent_of_the_mean_size": 72.4, "mean_absolute_difference_in_changes_between_members_as_percent_of_their_mean_size": 22.7}}}, {"quantity": "the saddle's energy from the gas, in eV", "methods_and_checks": ["Plane-wave PAW DFT on slabs in the DFT code, with no zero-point terms. A learned potential proposed the structures, r²SCAN+rVV10 converged them, and any other method is a single point on those. This sort of step hasn't been checked against measurements. Where 17 saddles from the same search were set against experiments, mostly for small molecules on silicon and metals, r²SCAN+rVV10's energy from the gas was off by 0.38 eV on average (70% of their mean size), and too low in 16. RPBE has no dispersion term, so can put a state that dispersion binds, as it does a large adsorbed molecule, far too high. The methods' agreement is therefore also counted without it."], "members": [{"member": "HCl", "note": "Its own record lists a doubt.", "r²SCAN+rVV10": -0.77, "HSE06-D3(BJ)": -0.68, "rev-vdW-DF2": -0.58, "RPBE": 0.29, "ωB97M-V": -0.59}, {"member": "HF", "r²SCAN+rVV10": -1.15, "HSE06-D3(BJ)": -0.91, "rev-vdW-DF2": -0.94, "RPBE": -0.16, "ωB97M-V": -0.9}], "agreement": {"margin": 0.03, "all methods but RPBE": {"on_each_member's_sign": {"agree": 2, "disagree": 0}, "on_each_pair's_order": {"agree": 1, "disagree": 0}}, "all methods": {"on_each_member's_sign": {"agree": 1, "disagree": 1}, "on_each_pair's_order": {"agree": 1, "disagree": 0}}, "HSE06-D3(BJ) against r²SCAN+rVV10": {"on_each_member's_sign": {"agree": 2, "disagree": 0}, "on_each_pair's_order": {"agree": 1, "disagree": 0}, "mean_difference": 0.165, "mean_absolute_difference_as_percent_of_the_mean_size": 17.2, "mean_absolute_difference_in_changes_between_members_as_percent_of_their_mean_size": 39.5}, "rev-vdW-DF2 against r²SCAN+rVV10": {"on_each_member's_sign": {"agree": 2, "disagree": 0}, "on_each_pair's_order": {"agree": 1, "disagree": 0}, "mean_difference": 0.2, "mean_absolute_difference_as_percent_of_the_mean_size": 20.8, "mean_absolute_difference_in_changes_between_members_as_percent_of_their_mean_size": 5.3}, "ωB97M-V against r²SCAN+rVV10": {"on_each_member's_sign": {"agree": 2, "disagree": 0}, "on_each_pair's_order": {"agree": 1, "disagree": 0}, "mean_difference": 0.215, "mean_absolute_difference_as_percent_of_the_mean_size": 22.4, "mean_absolute_difference_in_changes_between_members_as_percent_of_their_mean_size": 18.4}, "RPBE against r²SCAN+rVV10": {"on_each_member's_sign": {"agree": 1, "disagree": 1}, "on_each_pair's_order": {"agree": 1, "disagree": 0}, "mean_difference": 1.02, "mean_absolute_difference_as_percent_of_the_mean_size": 106.8, "mean_absolute_difference_in_changes_between_members_as_percent_of_their_mean_size": 18.4}}}, {"quantity": "the adsorption energy, in eV", "methods_and_checks": ["Plane-wave PAW DFT on slabs in the DFT code, with no zero-point terms. A learned potential proposed the structures, r²SCAN+rVV10 converged them, and any other method is a single point on those. This sort of step hasn't been checked against measurements. Where 17 saddles from the same search were set against experiments, mostly for small molecules on silicon and metals, r²SCAN+rVV10's energy from the gas was off by 0.38 eV on average (70% of their mean size), and too low in 16. RPBE has no dispersion term, so can put a state that dispersion binds, as it does a large adsorbed molecule, far too high. The methods' agreement is therefore also counted without it."], "members": [{"member": "HCl", "note": "Its own record lists a doubt.", "r²SCAN+rVV10": -1.2, "HSE06-D3(BJ)": -1.12, "rev-vdW-DF2": -1.0, "RPBE": -0.11, "ωB97M-V": -1.14}, {"member": "HF", "r²SCAN+rVV10": -1.32, "HSE06-D3(BJ)": -1.17, "rev-vdW-DF2": -1.1, "RPBE": -0.29, "ωB97M-V": -1.24}], "agreement": {"margin": 0.03, "all methods but RPBE": {"on_each_member's_sign": {"agree": 2, "disagree": 0}, "on_each_pair's_order": {"agree": 1, "disagree": 0}}, "all methods": {"on_each_member's_sign": {"agree": 2, "disagree": 0}, "on_each_pair's_order": {"agree": 1, "disagree": 0}}, "HSE06-D3(BJ) against r²SCAN+rVV10": {"on_each_member's_sign": {"agree": 2, "disagree": 0}, "on_each_pair's_order": {"agree": 1, "disagree": 0}, "mean_difference": 0.115, "mean_absolute_difference_as_percent_of_the_mean_size": 9.1, "mean_absolute_difference_in_changes_between_members_as_percent_of_their_mean_size": 58.3}, "rev-vdW-DF2 against r²SCAN+rVV10": {"on_each_member's_sign": {"agree": 2, "disagree": 0}, "on_each_pair's_order": {"agree": 1, "disagree": 0}, "mean_difference": 0.21, "mean_absolute_difference_as_percent_of_the_mean_size": 16.7, "mean_absolute_difference_in_changes_between_members_as_percent_of_their_mean_size": 16.7}, "ωB97M-V against r²SCAN+rVV10": {"on_each_member's_sign": {"agree": 2, "disagree": 0}, "on_each_pair's_order": {"agree": 1, "disagree": 0}, "mean_difference": 0.07, "mean_absolute_difference_as_percent_of_the_mean_size": 5.6, "mean_absolute_difference_in_changes_between_members_as_percent_of_their_mean_size": 16.7}, "RPBE against r²SCAN+rVV10": {"on_each_member's_sign": {"agree": 2, "disagree": 0}, "on_each_pair's_order": {"agree": 1, "disagree": 0}, "mean_difference": 1.06, "mean_absolute_difference_as_percent_of_the_mean_size": 84.1, "mean_absolute_difference_in_changes_between_members_as_percent_of_their_mean_size": 50.0}}}, {"quantity": "the reaction energy, in eV", "methods_and_checks": ["Plane-wave PAW DFT on slabs in the DFT code, with no zero-point terms. A learned potential proposed the structures, r²SCAN+rVV10 converged them, and any other method is a single point on those. This sort of step hasn't been checked against measurements. Where 17 saddles from the same search were set against experiments, mostly for small molecules on silicon and metals, r²SCAN+rVV10's energy from the gas was off by 0.38 eV on average (70% of their mean size), and too low in 16. RPBE has no dispersion term, so can put a state that dispersion binds, as it does a large adsorbed molecule, far too high. The methods' agreement is therefore also counted without it."], "members": [{"member": "HCl", "note": "Its own record lists a doubt. It's to the lowest product found. The path's own is -0.20 eV in r²SCAN+rVV10.", "r²SCAN+rVV10": -0.58, "HSE06-D3(BJ)": -0.63, "rev-vdW-DF2": -0.54, "RPBE": -0.59, "ωB97M-V": -0.57}, {"member": "HF", "note": "It's to the lowest product found. The path's own is -0.30 eV in r²SCAN+rVV10.", "r²SCAN+rVV10": -1.1, "HSE06-D3(BJ)": -0.94, "rev-vdW-DF2": -1.03, "RPBE": -1.26, "ωB97M-V": -1.06}], "agreement": {"margin": 0.03, "all methods but RPBE": {"on_each_member's_sign": {"agree": 2, "disagree": 0}, "on_each_pair's_order": {"agree": 1, "disagree": 0}}, "all methods": {"on_each_member's_sign": {"agree": 2, "disagree": 0}, "on_each_pair's_order": {"agree": 1, "disagree": 0}}, "HSE06-D3(BJ) against r²SCAN+rVV10": {"on_each_member's_sign": {"agree": 2, "disagree": 0}, "on_each_pair's_order": {"agree": 1, "disagree": 0}, "mean_difference": 0.055, "mean_absolute_difference_as_percent_of_the_mean_size": 12.5, "mean_absolute_difference_in_changes_between_members_as_percent_of_their_mean_size": 40.4}, "rev-vdW-DF2 against r²SCAN+rVV10": {"on_each_member's_sign": {"agree": 2, "disagree": 0}, "on_each_pair's_order": {"agree": 1, "disagree": 0}, "mean_difference": 0.055, "mean_absolute_difference_as_percent_of_the_mean_size": 6.5, "mean_absolute_difference_in_changes_between_members_as_percent_of_their_mean_size": 5.8}, "ωB97M-V against r²SCAN+rVV10": {"on_each_member's_sign": {"agree": 2, "disagree": 0}, "on_each_pair's_order": {"agree": 1, "disagree": 0}, "mean_difference": 0.025, "mean_absolute_difference_as_percent_of_the_mean_size": 3.0, "mean_absolute_difference_in_changes_between_members_as_percent_of_their_mean_size": 5.8}, "RPBE against r²SCAN+rVV10": {"on_each_member's_sign": {"agree": 2, "disagree": 0}, "on_each_pair's_order": {"agree": 1, "disagree": 0}, "mean_difference": -0.085, "mean_absolute_difference_as_percent_of_the_mean_size": 10.1, "mean_absolute_difference_in_changes_between_members_as_percent_of_their_mean_size": 28.8}}}]}